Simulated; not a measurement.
{"formula": "Sr2Pd12Ge7", "space_group": "P-6", "property": "Bader charges", "method": {"name": "r²SCAN, with Bader's analysis of the density", "program": "our DFT code", "known_error": "In our tests on over 100 crystals, our DFT code's and VASP's mean charges of an element differed by 0.01 e in the median, and by about 0.3 e at most, in perchlorates, where our DFT code's match a calculation with all the electrons."}, "notes": ["Sites are numbered by element in the order of the structure's list, and are given only where an element's atoms differ by 0.05 e or more.", "A Bader charge is not an oxidation state: in a salt it's usually smaller, and in an alloy it also counts how the atoms share the space.", "Our own script averages the atoms' charges, and gives any maximum of the density on a bond between two like atoms of a non-metal or metalloid to those atoms.", "Electrons between the atoms, as in an electride, count as an atom's unless the density has a maximum there."], "values": {"mean_charges_e": {"Sr": 1.38, "Pd": -0.35, "Ge": 0.21}, "charges_of_unlike_sites_e": {"Pd1": -0.44, "Pd2": -0.36, "Pd3": -0.44, "Pd4": -0.17, "Ge1": 0.42, "Ge2": 0.17, "Ge3": 0.18}, "mean_basin_volumes_Å3": {"Sr": 17.3, "Pd": 17.9, "Ge": 15.4}}, "structure": {"cell": {"a": 10.243, "c": 3.927}, "sites": [["Sr", "1a", 0, 0, 0], ["Sr", "1d", "1/3", "2/3", 0.5], ["Pd", "3j", 0.1055, 0.3917, 0], ["Pd", "3j", 0.3946, 0.214, 0], ["Pd", "3k", 0.0474, 0.7664, 0.5], ["Pd", "3k", 0.5358, 0.104, 0.5], ["Ge", "1e", "2/3", "1/3", 0], ["Ge", "3j", 0.0681, 0.6171, 0], ["Ge", "3k", 0.2641, 0.0412, 0.5]], "relaxed_in": "r²SCAN", "starting_structure": "a calculated one from the Alexandria database"}, "ground_state": {"method": "r²SCAN", "program": "our DFT code", "energy_above_hull_meV_per_atom": 8, "magnetic_order": "none"}, "run_times": {"this_property": ["Our DFT code, r²SCAN single point with Bader charges (21 atoms, 325 k-points): 25 s on 16 vCPUs (AMD EPYC)."]}}